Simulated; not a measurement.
{"material": "amorphous B₀.₈Hf₀.₂O₁.₆ on 4H-SiC", "family": "amorphous insulators on GaN and silicon carbide", "design": {"channel": "4H-SiC", "host": "B", "guest": "Hf", "share": 0.2, "nitrogen": 0}, "what": "one cell of amorphous B₀.₈Hf₀.₂O₁.₆", "formula": "Hf9B36O72", "method": "Quenched from the melt with the learned potential PET-MAD, which also gave the vibrations, and relaxed with its cell in r²SCAN (our DFT code). The gap with vibrations is from one snapshot, so its difference from the gap at rest is noisy. A gap is at Γ. It passes over one filled level for every 20 anions, and up to as many empty ones that are spread over fewer than ten atoms. The optical permittivity is from r²SCAN in VASP.", "check_against_measurements": {"summary": "Barriers for holes were compared with 18 photoemission values from three groups, mostly of simple oxides on GaN. A change of insulator within one group's values was 0.63 eV off, against 1.03 eV for predicting no change, but among the metal oxides alone it was hardly better than predicting no change. Barriers for electrons failed the same check (1.6 eV off, no better than no change), and oxynitrides, the interface's own dipole and the other properties are unchecked.", "properties": {"barrier for holes": {"bar": "missed, with an error in a change of 0.63 eV, where 0.5 was allowed and predicting no change gives 1.03", "least_change_taken_as_resolved": "0.65 eV"}}, "failed": {"barrier for electrons": "an error in a change of 1.63 eV, against a bar of 0.50 and 1.60 for predicting no change"}}, "known_limit": "Against 12 measured cases on GaN and SiC, ten of this method's conduction edges were within about 0.8 eV, as often high as low. MgO's was about 3 eV too low, and that of an oxide of Al and Ti 1.5 eV too high. So a change in the barrier for electrons between insulators was no better than predicting none.", "caveats": ["By our own rule, a cell is partly crystallised if its cations' strongest Bragg peak is over half a perfect crystal's. Glassy ones have 0.15 to 0.4 of it, and some lie between.", "The hybrid's gaps of these glasses can miss those of real films by about 2 eV either way. Silica's is 9.9 eV against a measured 8.9 (Afanas'ev and Stesmans, 2000), and MgO's barriers on GaN are 2.3 eV for holes and 0.1 for electrons, against a measured 1.2 and 2.8 (Supardan and colleagues, 2019)."], "quench_ps": 13.8, "partly_crystallised": false, "density_g_cm3": 3.233, "optical_permittivity_zz": 2.394, "gap_ev": {"r2scan": 5.728, "hse06": 6.871, "dielectric_dependent_pbe0": 9.388, "dielectric_dependent_pbe0_with_vibrations": 9.142}, "cations": {"B": {"anions_around": 3.083, "median_bond_angstrom": 1.375}, "Hf": {"anions_around": 6.111, "median_bond_angstrom": 2.074}}, "largest_force_left_ev_angstrom": 0.024, "structure_from_learned_potential": {"lattice_angstrom": [[11.747, 0.0, 0.0], [0.0, 11.747, 0.0], [0.0, 0.0, 11.747]], "sites_fractional": [["B", 0.952, 0.078, 0.6679], ["O", 0.1965, 0.3071, 0.0155], ["B", 0.7958, 0.6218, 0.8185], ["O", 0.856, 0.5121, 0.4137], ["O", 0.6583, 0.8563, 0.8838], ["O", 0.1782, 0.7193, 0.4062], ["O", 0.9476, 0.3157, 0.087], ["B", 0.2623, 0.1297, 0.2408], ["O", 0.6582, 0.46, 0.0872], ["B", 0.1895, 0.7999, 0.5119], ["O", 0.066, 0.542, 0.7314], ["O", 0.4707, 0.4063, 0.52], ["O", 0.4673, 0.3602, 0.905], ["O", 0.6527, 0.7157, 0.022], ["B", 0.1936, 0.2823, 0.1284], ["O", 0.9207, 0.1505, 0.9711], ["O", 0.8604, 0.3299, 0.904], ["O", 0.5323, 0.6976, 0.8589], ["O", 0.3869, 0.7997, 0.6431], ["O", 0.1004, 0.8043, 0.1962], ["O", 0.3555, 0.8314, 0.2461], ["O", 0.2438, 0.8592, 0.7779], ["O", 0.9242, 0.8883, 0.25], ["O", 0.5992, 0.2138, 0.9152], ["O", 0.6699, 0.3069, 0.2275], ["B", 0.8645, 0.4403, 0.5076], ["Hf", 0.5358, 0.1968, 0.257], ["O", 0.3722, 0.1628, 0.2336], ["B", 0.4501, 0.8523, 0.1855], ["B", 0.8732, 0.0934, 0.4732], ["Hf", 0.2116, 0.8774, 0.3104], ["O", 0.4385, 0.8801, 0.0734], ["B", 0.3757, 0.4267, 0.9296], ["O", 0.8022, 0.5063, 0.8325], ["O", 0.2189, 0.3886, 0.1807], ["O", 0.2097, 0.6133, 0.2337], ["B", 0.9834, 0.8149, 0.1861], ["B", 0.5315, 0.2907, 0.9686], ["O", 0.2982, 0.8636, 0.4783], ["O", 0.7706, 0.6069, 0.2548], ["O", 0.9548, 0.4601, 0.5827], ["B", 0.9059, 0.0858, 0.8733], ["B", 0.0308, 0.969, 0.5137], ["O", 0.8432, 0.701, 0.884], ["B", 0.7661, 0.5617, 0.3611], ["O", 0.2273, 0.0384, 0.3023], ["O", 0.3939, 0.9432, 0.8888], ["O", 0.938, 0.7371, 0.1112], ["B", 0.2256, 0.4218, 0.0506], ["O", 0.5579, 0.8382, 0.2327], ["B", 0.8117, 0.9061, 0.2187], ["O", 0.8694, 0.12, 0.5939], ["O", 0.4846, 0.9326, 0.5247], ["B", 0.5269, 0.3993, 0.6267], ["B", 0.6246, 0.9301, 0.7961], ["B", 0.6231, 0.9314, 0.2651], ["B", 0.8558, 0.4454, 0.9142], ["B", 0.6309, 0.3595, 0.1355], ["B", 0.2278, 0.628, 0.3526], ["O", 0.7319, 0.6538, 0.7216], ["O", 0.3043, 0.4609, 0.8476], ["B", 0.1172, 0.8294, 0.9565], ["B", 0.9803, 0.5497, 0.6512], ["B", 0.6519, 0.651, 0.4993], ["O", 0.5233, 0.0485, 0.0009], ["O", 0.5976, 0.8913, 0.6909], ["O", 0.1265, 0.7088, 0.9544], ["O", 0.5067, 0.4897, 0.6968], ["O", 0.1555, 0.5109, 0.0088], ["O", 0.2174, 0.8901, 0.9713], ["O", 0.7841, 0.9145, 0.1078], ["O", 0.7933, 0.3538, 0.5256], ["O", 0.1857, 0.7551, 0.6169], ["O", 0.1028, 0.8868, 0.47], ["O", 0.6582, 0.5719, 0.4137], ["O", 0.6171, 0.0431, 0.8193], ["O", 0.7315, 0.91, 0.3022], ["B", 0.9489, 0.4326, 0.0956], ["O", 0.5354, 0.2961, 0.0882], ["Hf", 0.3572, 0.4895, 0.2443], ["Hf", 0.85, 0.8493, 0.9661], ["Hf", 0.0788, 0.6279, 0.1165], ["O", 0.5552, 0.6764, 0.5528], ["O", 0.177, 0.1841, 0.1821], ["Hf", 0.1837, 0.5789, 0.8408], ["Hf", 0.6957, 0.2147, 0.5461], ["O", 0.757, 0.7004, 0.5285], ["O", 0.3066, 0.6647, 0.7554], ["O", 0.5954, 0.3105, 0.647], ["O", 0.3036, 0.5531, 0.3934], ["O", 0.9057, 0.498, 0.006], ["O", 0.842, 0.9906, 0.8742], ["O", 0.9588, 0.1199, 0.7748], ["O", 0.0168, 0.8802, 0.9559], ["O", 0.6283, 0.061, 0.5817], ["B", 0.4927, 0.343, 0.4286], ["B", 0.8034, 0.6695, 0.6295], ["O", 0.5819, 0.0387, 0.2599], ["O", 0.9609, 0.0242, 0.4386], ["Hf", 0.4853, 0.6528, 0.7037], ["O", 0.5606, 0.2447, 0.4267], ["B", 0.6099, 0.7528, 0.9209], ["O", 0.0284, 0.9985, 0.6272], ["B", 0.9113, 0.264, 0.9872], ["B", 0.5811, 0.0999, 0.9124], ["B", 0.4511, 0.9573, 0.9897], ["B", 0.5721, 0.9651, 0.5987], ["O", 0.4809, 0.5907, 0.2021], ["O", 0.7896, 0.1398, 0.4149], ["O", 0.9986, 0.4938, 0.1786], ["O", 0.3474, 0.4523, 0.0434], ["B", 0.2741, 0.7733, 0.6983], ["Hf", 0.6379, 0.613, 0.1533], ["O", 0.4474, 0.3648, 0.3217], ["B", 0.3937, 0.8658, 0.5467], ["B", 0.2865, 0.8958, 0.878], ["O", 0.9175, 0.6497, 0.6448]]}, "structure_after_r2scan": {"lattice_angstrom": [[11.547, -0.225, -0.52], [-0.225, 11.536, -0.198], [-0.52, -0.198, 12.167]], "sites_fractional": [["B", 0.9601, 0.0642, 0.6586], ["O", 0.1898, 0.3103, 0.0002], ["B", 0.7781, 0.611, 0.8145], ["O", 0.8474, 0.5288, 0.4339], ["O", 0.6475, 0.8565, 0.9009], ["O", 0.179, 0.7177, 0.3988], ["O", 0.9394, 0.3067, 0.0655], ["B", 0.2633, 0.1273, 0.219], ["O", 0.6655, 0.4766, 0.1183], ["B", 0.1901, 0.8014, 0.5019], ["O", 0.0611, 0.5746, 0.7536], ["O", 0.4701, 0.3889, 0.5165], ["O", 0.4927, 0.401, 0.9353], ["O", 0.6439, 0.7138, 0.0283], ["B", 0.189, 0.2784, 0.107], ["O", 0.9161, 0.1369, 0.949], ["O", 0.8575, 0.3159, 0.8788], ["O", 0.5271, 0.6854, 0.8554], ["O", 0.3859, 0.8046, 0.6566], ["O", 0.1101, 0.8052, 0.1944], ["O", 0.365, 0.8442, 0.2501], ["O", 0.2455, 0.7883, 0.7984], ["O", 0.941, 0.8971, 0.2414], ["O", 0.5673, 0.2196, 0.9128], ["O", 0.6762, 0.3223, 0.2515], ["B", 0.8607, 0.454, 0.5204], ["Hf", 0.544, 0.197, 0.2529], ["O", 0.3767, 0.1574, 0.2143], ["B", 0.4512, 0.8553, 0.184], ["B", 0.8784, 0.096, 0.4685], ["Hf", 0.2237, 0.8842, 0.315], ["O", 0.427, 0.8811, 0.0761], ["B", 0.397, 0.4601, 0.9562], ["O", 0.7945, 0.4941, 0.8126], ["O", 0.2127, 0.385, 0.1681], ["O", 0.2136, 0.6129, 0.2315], ["B", 0.991, 0.8175, 0.181], ["B", 0.5357, 0.305, 0.9808], ["O", 0.3056, 0.863, 0.4831], ["O", 0.7648, 0.6384, 0.2857], ["O", 0.9507, 0.4812, 0.6019], ["B", 0.9018, 0.0628, 0.8565], ["B", 0.0351, 0.9682, 0.5033], ["O", 0.8207, 0.69, 0.8903], ["B", 0.7566, 0.58, 0.3801], ["O", 0.2276, 0.046, 0.2896], ["O", 0.3941, 0.9205, 0.8881], ["O", 0.9346, 0.7359, 0.1082], ["B", 0.2252, 0.4252, 0.0449], ["O", 0.5667, 0.8324, 0.2227], ["B", 0.8252, 0.9161, 0.2113], ["O", 0.8866, 0.1236, 0.5858], ["O", 0.4958, 0.9269, 0.5439], ["B", 0.5289, 0.3793, 0.6226], ["B", 0.6273, 0.9303, 0.8121], ["B", 0.6366, 0.9319, 0.2568], ["B", 0.8523, 0.4336, 0.8919], ["B", 0.6421, 0.3726, 0.1584], ["B", 0.2316, 0.6276, 0.3486], ["O", 0.71, 0.6463, 0.7199], ["O", 0.339, 0.5179, 0.8779], ["B", 0.1089, 0.8443, 0.9612], ["B", 0.9716, 0.5748, 0.6714], ["B", 0.6306, 0.6524, 0.5054], ["O", 0.5168, 0.0491, 0.0048], ["O", 0.6156, 0.8885, 0.7069], ["O", 0.127, 0.7244, 0.9672], ["O", 0.5076, 0.4643, 0.6969], ["O", 0.1628, 0.5209, 0.0036], ["O", 0.2051, 0.9137, 0.9437], ["O", 0.7879, 0.9257, 0.1042], ["O", 0.7941, 0.3582, 0.528], ["O", 0.1805, 0.7621, 0.6044], ["O", 0.1081, 0.8912, 0.4581], ["O", 0.6451, 0.576, 0.4202], ["O", 0.6064, 0.0438, 0.8338], ["O", 0.7498, 0.9157, 0.2912], ["B", 0.9445, 0.426, 0.0754], ["O", 0.5556, 0.2939, 0.0949], ["Hf", 0.3578, 0.4875, 0.2479], ["Hf", 0.8387, 0.8439, 0.9707], ["Hf", 0.0806, 0.6289, 0.1098], ["O", 0.5315, 0.6626, 0.5534], ["O", 0.1777, 0.1742, 0.1507], ["Hf", 0.1995, 0.6135, 0.8486], ["Hf", 0.7052, 0.2093, 0.5455], ["O", 0.7342, 0.7161, 0.544], ["O", 0.3019, 0.6283, 0.7048], ["O", 0.6012, 0.2927, 0.6409], ["O", 0.3089, 0.5539, 0.3911], ["O", 0.9039, 0.4896, 0.9857], ["O", 0.8319, 0.9663, 0.8568], ["O", 0.9619, 0.0885, 0.7675], ["O", 0.008, 0.89, 0.9747], ["O", 0.6573, 0.0516, 0.597], ["B", 0.4933, 0.3306, 0.4252], ["B", 0.7833, 0.6802, 0.6413], ["O", 0.5886, 0.0361, 0.2533], ["O", 0.9642, 0.0286, 0.4325], ["Hf", 0.481, 0.6279, 0.701], ["O", 0.5617, 0.2326, 0.4225], ["B", 0.6014, 0.7463, 0.9266], ["O", 0.0336, 0.986, 0.6157], ["B", 0.9063, 0.252, 0.9638], ["B", 0.5646, 0.1025, 0.9181], ["B", 0.4471, 0.9509, 0.9918], ["B", 0.5925, 0.959, 0.6163], ["O", 0.4791, 0.5961, 0.2101], ["O", 0.7871, 0.1377, 0.4132], ["O", 0.9958, 0.4914, 0.1608], ["O", 0.352, 0.4507, 0.0588], ["B", 0.2763, 0.747, 0.6812], ["Hf", 0.6342, 0.6359, 0.1705], ["O", 0.449, 0.3592, 0.3204], ["B", 0.3996, 0.8635, 0.5618], ["B", 0.2825, 0.876, 0.8751], ["O", 0.9004, 0.6693, 0.6658]]}, "run_times": ["r²SCAN and HSE06 on the channel's crystal in our DFT code (8 atoms): 8 s on 16 vCPUs (Intel Xeon).", "melt, quench and vibrations of the glass with PET-MAD, 6 runs (117 atoms): 2,475 to 3,810 s each on 4 vCPUs (AMD EPYC).", "r²SCAN relaxation of the glass in our DFT code, 6 runs (117 atoms): 193 to 796 s each on 16 vCPUs (AMD EPYC).", "levels of the glass in our DFT code, once with HSE06 and twice with dielectric-dependent PBE0, 6 runs (117 atoms): 282 to 565 s each on 16 vCPUs (AMD EPYC, Intel Xeon).", "melt and quench of the insulator on the channel with PET-MAD, 10 runs (297 atoms): 1,082 to 5,995 s each on 16 vCPUs (AMD EPYC).", "r²SCAN relaxation of the stack in our DFT code, 10 runs (393 atoms): 210 to 457 s each on 16 vCPUs (AMD EPYC, Intel Xeon)."]}